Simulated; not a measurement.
{"formula": "Ca2LaGe4", "space_group": "Immm", "property": "optical response and colour of a metal", "method": {"name": "r²SCAN", "program": "dft", "known_error": "In our tests on 21 metals, its reflectance near 633 nm missed the measured one by 4 percentage points in the median, but by 19 to 28 in copper, TiN and AuAl₂, and in an earlier test by 38 in VN."}, "notes": ["The spectrum is that of independent particles, without local fields or spin–orbit coupling. The free electrons' damping isn't calculated, but taken as 0.1 eV. The transitions between bands are smeared by 0.1 eV, and their lifetimes, which would smooth peaks and dips, are left out.", "A reflectance is a flat surface's at normal incidence, and the colour is that of its mirror reflection in daylight. They and ε are means over polarisations. The film is free-standing and has that mean ε, and the sunlight is AM1.5G. The sphere is far smaller than the wavelength, and a value for a range is a mean over photon energy. The dip is the lowest clear local minimum from 390 to 750 nm, and its place is only rough.", "r²SCAN misplaces the f levels of La, so the transitions from or to them are unreliable.", "The lowest plasmon is taken as the first energy at which ε₁ rises through zero with an ε₂ under 2, or under 5 if that zero is sharp. The strongest peak of energy loss can lie far higher. Over 8 eV ε₁ often grazes zero, so the plasmon can be many eV wide, and another zero could have counted. Its energy hasn't been tested against measurement."], "values": {"unscreened_plasma_energy_of_free_electrons_eV": 3.58, "least_unscreened_plasma_energy_over_polarisations_eV": 2.88, "polarisation_of_plasmon_and_onset": "along a", "lowest_plasmon_eV": 13.67, "interband_onset_eV": null, "reflectance_percent": {"450 nm": 43, "550 nm": 38, "633 nm": 31, "650 nm": 33}, "permittivity_at_633_nm": {"ε1": 4.8, "ε2": 8.3}, "dip_in_reflectance": {"wavelength_nm": 630, "reflectance_percent": 31}, "interband_ε2": {"0.5 eV": 29, "0.75 eV": 20, "1 eV": 24, "1.25 eV": 20, "1.5 eV": 13, "2 eV": 8.0, "3 eV": 17, "5 eV": 6.7}, "colour_CIELAB": {"L*": 68, "a*": -4, "b*": -7, "C*": 8}, "sunlight_absorbed_by_an_opaque_piece_percent": 52, "daylight_through_a_10_nm_film_percent": 36, "width_of_hyperbolic_range_eV": 0.0, "absorption_of_a_small_sphere_in_water_um2_per_um3": {"400 to 700 nm": 12, "700 to 1350 nm": 9.5}, "mean_interband_ε2_from_800_to_2500_nm": 21}, "structure": {"cell": {"a": 4.041, "b": 4.512, "c": 18.556}, "sites": [["Ca", "4i", 0, 0, 0.1825], ["La", "2b", 0, 0.5, 0.5], ["Ge", "4i", 0, 0, 0.3481], ["Ge", "4j", 0.5, 0, 0.4307]], "relaxed_in": "r²SCAN", "starting_structure": "a calculated one from the Alexandria database"}, "ground_state": {"method": "r²SCAN", "program": "dft", "energy_above_hull_meV_per_atom": 36, "magnetic_order": "none"}, "notes_on_the_results": {"notes": ["The free electrons' plasma energy is 3.58 eV (4.6 along a, 3.1 along b and 2.9 along c). The plasmon is given for light polarised along a, where the crystal conducts best. That polarisation's ε₁ first rises through zero at 1.76 eV, but with an ε₂ of 9.2 that is too damped to count as a plasmon. The lowest zero that is sharp, or has little loss, is the plasmon at 13.67 eV.", "Up to 8 eV, the mean ε₂ of the transitions between bands has a local peak of 17 at 3.0 eV. For light polarised along a, the ε₂ of the transitions between bands is already over 1 at 0.3 eV, the lowest energy that is looked at, so no onset is given. A clear window, in which it stays under 1 just above the plasmon, is looked for only where the plasmon lies under 5 eV.", "At 633 nm, by axis, ε is 5.3 + 7.2i along a, 3.4 + 4.9i along b and 5.7 + 13i along c. Depending on the polarisation, it reflects 30% along a, 23% along b and 41% along c, a contrast of 18 points.", "Between 0.5 and 5 eV, a small sphere of it in water absorbs with its most prominent peak at 1.65 eV, where its cross-section for each volume is 16 μm² per μm³ and ε is −0.46 + 6.3i for the polarisation that absorbs most. By 5 eV that cross-section has risen further, to 79. The sphere's plasmon needs ε₁ near −3.5 and a small ε₂.", "From 2.97 eV to 4.36 eV, ε₁ is negative for one polarisation and positive for another, and that is the widest of several such stretches. But to count as hyperbolic it has to be larger in size than ε₂ in both, and no such range is 0.05 eV wide. Within that stretch it comes nearest at 3.74 eV, where ε is −6.5 + 15i along a, 4.5 + 11i along b and −3.2 + 14i along c."]}, "run_times": {"this_property": ["r²SCAN single point with independent-particle optics (7 atoms, 392 k-points, 196-point k-mesh for the optics, 115 bands, k·p interpolation between the k-points): 72 s on 4 vCPUs (AMD EPYC)."]}}